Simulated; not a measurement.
{"formula": "DyCuPb", "space_group": "P6_3/mmc", "property": "Bader charges", "method": {"name": "r²SCAN, with Bader's analysis of the density", "program": "our DFT code", "known_error": "In our tests on ten compounds of lanthanides with 4f in the core, our DFT code's charge on the lanthanide was 0.03 to 0.08 e higher than VASP's, and no other element's differed by more."}, "notes": ["A Bader charge is not an oxidation state: in a salt it's usually smaller, and in an alloy it also counts how the atoms share the space.", "Our own script averages the atoms' charges, and gives any maximum of the density on a bond between two like atoms of a non-metal or metalloid to those atoms.", "Electrons between the atoms, as in an electride, count as an atom's unless the density has a maximum there.", "The values leave out spin–orbit coupling.", "The remaining notes are on the crystal's structure and ground state.", "A real form can lie above another if it is made at high pressure or temperature. DFT can also misrank two forms, as r²SCAN puts rutile above anatase, and hcp Co above bcc.", "Dy is calculated as trivalent, with its 4f electrons held in the core, so their moment and levels are left out. Its PAW file is pslibrary's, regenerated with an added f projector that was set by agreement with VASP.", "The ground state's values with spin–orbit coupling are our DFT code's without it, plus the changes that VASP finds in r²SCAN, since our DFT code can't add it with our PAW files that hold 4f electrons in the core."], "values": {"mean_charges_e": {"Dy": 1.55, "Cu": -0.42, "Pb": -1.12}, "mean_basin_volumes_Å3": {"Dy": 18.1, "Cu": 18.0, "Pb": 30.9}}, "structure": {"cell": {"a": 4.549, "c": 7.487}, "sites": [["Dy", "2a", 0, 0, 0], ["Cu", "2c", "1/3", "2/3", 0.25], ["Pb", "2d", "1/3", "2/3", 0.75]], "relaxed_in": "r²SCAN", "starting_structure": "a calculated one from the Materials Project"}, "ground_state": {"method": "r²SCAN", "program": "our DFT code", "energy_above_hull_meV_per_atom": 94, "magnetic_order_without_4f_moments": "none"}, "notes_on_the_results": {"notes": ["The remaining notes are on the crystal's structure and ground state.", "The crystal lies 94 meV per atom above another structure of this formula, one built by analogy with a form of DyAuPb, in space group F-43m."]}, "run_times": {"this_property": ["Our DFT code, r²SCAN single point with Bader charges (6 atoms, 847 k-points): 13 s on 4 vCPUs (AMD EPYC)."]}}